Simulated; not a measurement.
{"formula": "CsAlMo2O8", "space_group": "P-3m1", "property": "electronic permittivity and Born charges", "method": {"name": "HSE06 perturbation theory, with the ions held, on the structure from r²SCAN", "program": "dft", "known_error": "In our tests of HSE06 on 19 crystals without moments, the electronic permittivity was typically 2% from the measured one, and at worst 35% too low."}, "notes": ["The indices and the reflectance, at normal incidence, hold well below the gap and above the vibrations, and the polarisability is by Clausius and Mossotti's relation. A single permittivity is a mean over directions, and the single index and the reflectance follow from the mean electronic permittivity. The principal indices are listed lowest first, and the birefringence is their spread.", "Tensors have x along a and y in the plane of a and b, and a Born tensor is that of the atom at its site's listed position, with a row for each direction of the field. An element's sites are numbered in the structure's order.", "The remaining notes are on the crystal's structure and ground state.", "In a wide-gap oxide of Ti, V, Nb, Ta, Mo or W, the gap in r²SCAN is typically 0 to 15% below the measured edge of absorption, by our tests."], "caution": "Some of these results are doubtful; see the notes after them.", "values": {"electronic_permittivity": 2.74, "refractive_index": 1.66, "principal_refractive_indices": [1.635, 1.665, 1.665], "birefringence": 0.03, "reflectance_below_the_gap": 0.061, "electronic_polarisability_Å3_per_formula_unit": 19.1, "electronic_permittivity_tensor": [[2.77, 0, 0], [0, 2.77, 0], [0, 0, 2.67]], "born_charges_e": [{"site": "Cs", "mean": 1.34, "tensor": [[1.32, 0, 0], [0, 1.32, 0], [0, 0, 1.38]]}, {"site": "Al", "mean": 4.49, "tensor": [[4.83, 0, 0], [0, 4.83, 0], [0, 0, 3.82]]}, {"site": "Mo", "mean": 3.83, "tensor": [[3.93, 0, 0], [0, 3.93, 0], [0, 0, 3.64]]}, {"site": "O1", "mean": -1.29, "tensor": [[-0.68, 0, 0], [0, -0.68, 0], [0, 0, -2.5]]}, {"site": "O2", "mean": -1.82, "tensor": [[-2.7, 1.03, 0.77], [1.03, -1.52, -0.44], [0.74, -0.43, -1.24]]}]}, "structure": {"cell": {"a": 5.579, "c": 8.07}, "sites": [["Cs", "1a", 0, 0, 0], ["Al", "1b", 0, 0, 0.5], ["Mo", "2d", "1/3", "2/3", 0.2957], ["O", "2d", "1/3", "2/3", 0.0821], ["O", "6i", 0.1584, 0.8416, 0.3629]], "relaxed_in": "r²SCAN", "starting_structure": "a measured one from the Crystallography Open Database"}, "ground_state": {"method": "r²SCAN", "program": "dft", "energy_above_hull_meV_per_atom": 0, "magnetic_order": "none"}, "notes_on_the_results": {"notes": ["The structure's stability wasn't tested in HSE06. In r²SCAN a vibration at Γ is imaginary, at 37i cm⁻¹."]}, "run_times": {"this_property": ["HSE06 single point (12 atoms, 18 k-points): 9 s on 16 vCPUs (AMD EPYC).", "HSE06 DFPT permittivity and Born charges with their ground state (12 atoms, 18 k-points, further k-points of its own for the field's response): 34 s on 16 vCPUs (AMD EPYC).", "Together these used 11 vCPU-minutes."]}}